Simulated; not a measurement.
{"formula": "Be2PN3", "space_group": "Cmc2_1", "property": "vacancy", "of": {"defect": "Be vacancy", "charge": 0}, "method": {"name": "r²SCAN supercell, relaxed in a fixed cell", "program": "dft", "known_error": "In 25 pure metals the vacancy's energy was 0.3 eV from the measured one on average and up to 1.1 eV off, and five vacancies other than O's in compounds with a gap were 0.2 to 1.1 eV too low; no alloy or metallic compound was checked, and of magnetic compounds only two oxides, whose O vacancies were 0.3 and 0.9 eV too high."}, "notes": ["It is in a supercell of 96 atoms that repeats every 9.7 Å.", "In the compound the chemical potential of Be is at most its element's, and wherever it is lower, the vacancy costs less by as much.", "Only the neutral defect was calculated, though in a crystal with a gap a charged one may cost less.", "The remaining notes are on the crystal's structure and ground state.", "The gap in r²SCAN is typically 20 to 30% too narrow, by our tests."], "caution": "Some of these results are doubtful; see the notes after them.", "values": {"formation_energy_with_its_atom_put_in_its_element_eV": 6.96, "the_same_with_no_atom_moved_eV": 7.68, "element_as": "hcp Be (space group P6_3/mmc)", "change_of_net_moment_muB": 2.0}, "structure": {"cell": {"a": 8.428, "b": 4.873, "c": 4.564}, "sites": [["Be", "8b", 0.1714, 0.1613, 0], ["P", "4a", 0, 0.3236, 0.484], ["N", "4a", 0, 0.3509, 0.8554], ["N", "8b", 0.16, 0.1733, 0.3794]], "relaxed_in": "r²SCAN", "starting_structure": "a calculated one, made by putting other elements into a structure from the Materials Project or the Crystallography Open Database and relaxing it with the learned potential PET-OMat"}, "ground_state": {"method": "r²SCAN", "program": "dft", "energy_above_hull_meV_per_atom": 0, "magnetic_order": "none"}, "notes_on_the_results": {"notes": ["Relaxing moves the nearest atoms: 4 N by 0.15 Å outwards on average.", "The crystal's gap in r²SCAN is 5.53 eV, and the vacancy leaves 1.0 electrons in it, about 0.4 eV above the valence band, and 2.0 empty states in it, about 1.2 eV above the valence band.", "Many real oxides, nitrides and halides trap a hole on one or two anions beside a cation's vacancy, and a functional without exact exchange tends to spread it. So such a vacancy's empty levels may lie much deeper in the gap, and nothing here shows that it is a shallow acceptor.", "A learned potential (PET-OMat) gave DFT its first guess, and found no other low minimum by pushing the atoms around this vacancy. Four further starting structures for DFT had a new bond between two of the vacancy's anions. Those gave no clearly lower form."]}, "run_times": {"this_property": ["The learned potential PET-OMat, relaxations of a supercell with a vacancy (95 atoms, 1 defect position): 1.8 min on 16 vCPUs (AMD EPYC).", "r²SCAN relaxation in a fixed cell, 11 runs (2×2×2 k-mesh): from 23 s (96 atoms, 5 steps) to 2.3 min (95 atoms, spin-polarised, 9 steps) on 16 vCPUs (AMD EPYC), summing to 11 min.", "r²SCAN single point, 22 runs (95 atoms, spin-polarised): from 27 s (2×2×2 k-mesh) to 77 s (3×3×3 k-mesh) on 16 vCPUs (AMD EPYC), summing to 14 min.", "r²SCAN single point, 2 runs (12 atoms): 4 s (64 k-points) and 6 s (216 k-points) on 4 vCPUs (AMD EPYC).", "Together these used 7.2 vCPU-hours.", "Its runs, timed or not, include those on the perfect crystal, but not any shared ones behind its element's energy."]}}